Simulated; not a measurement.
{"formula": "Ni8Si", "space_group": "I4/mmm", "property": "magnetocrystalline anisotropy and orbital moments", "method": {"name": "r²SCAN with spin–orbit coupling, in the projected form, by second variation, summed by tetrahedra, without the spins' canting", "program": "dft", "known_error": "On 20 ferromagnetic metals in our tests, given their measured structures and orders, it had the measured easy direction for 16 and the anisotropy constant within a factor of two for 10, but another order can reverse its sign. r²SCAN has no unique form for spins that can tilt. On 60 random magnets with small cells, in the DFT code but with smearing, older PAW data and coarser k-meshes, the spin–orbit part in its multicollinear form, which we trust less, differed from the projected form's by a median of 21%, and had the other sign for 6."}, "notes": ["The anisotropy is for 0 K, and includes the dipolar energy. We haven't tested the orbital moments against measurements.", "An element's sites are numbered as they come in the structure.", "The remaining notes are on the crystal's structure and ground state.", "r²SCAN can give a metal moments that are too large, or that the real one lacks, and can choose the wrong order."], "structure": {"cell": {"a": 7.351, "c": 3.488}, "sites": [["Ni", "8h", 0.3357, 0.3357, 0], ["Ni", "8i", 0.3322, 0, 0], ["Si", "2a", 0, 0, 0]], "relaxed_in": "r²SCAN", "starting_structure": "a calculated one from the Alexandria database"}, "values": {"anisotropy_constant_MJ_per_m3": -0.55, "anisotropy_energy_meV_per_magnetic_atom": -0.04, "easy_plane_at_right_angles_to": "c", "direction_is_clear_of_the_k_point_error": true, "field_that_turns_it_out_of_the_plane_T": 2.6, "spin_magnetisation_T": 0.52, "orbital_moments_μB": {"spins along c": {"Ni1": 0.031, "Ni2": 0.035}, "spins along a": {"Ni1": 0.029, "Ni2": 0.039}}}, "ground_state": {"method": "r²SCAN", "program": "dft", "energy_above_hull_meV_per_atom": 27, "magnetic_order": "ferromagnetic"}, "notes_on_the_results": {"notes": ["Spin–orbit coupling is added to the collinear state by second variation. In r²SCAN the spin moments within atomic spheres are Ni1 0.55, Ni2 0.63 μB.", "The spins lie in the plane at right angles to c. Along c they cost 0.040 meV per magnetic atom more, so K = −0.55 MJ/m³, to within about 0.05 from the k-points and how they are summed.", "In meV per magnetic atom, the energy along a less that along c is made of −0.042 from spin–orbit coupling in second variation with smearing, +0.001 from removing the smearing and +0.000 from the dipolar fields between the atoms (without a sample's shape). Half the change in each element's spin–orbit energy is Ni −0.041, Si +0.000. That splits what two elements cause together equally between them, and would add up to the first part if second order were exact.", "Orbital moments are means over a site's atoms, projected on orthogonalised (Löwdin) atomic orbitals, in second variation, and positive where parallel to the atom's spin.", "As a magnet it has no easy axis, and so no magnetic hardness.", "The dipolar part is summed over the spin density of the run without spin–orbit coupling. It leaves out each atom's field on itself, taking an atom to be all the points that lie nearest to it.", "In its projected form, r²SCAN sees the spin density only along the direction that is being tested, so a tilt of the spins away from that direction has no exchange field. Symmetry lets the spins cant when they lie along some of these directions. The projected form leaves out the energy of that canting, which can exceed the whole anisotropy, and reverse its sign.", "The finest k-mesh has 3,000 points. The directions' energies are summed on it by tetrahedra, which have no smearing but converge more slowly with the k-mesh. The density, the spin and orbital moments and the elements' shares have a Gaussian smearing of 0.1 eV. The PAW data and the cutoff, of 528 eV, are the defaults of the DFT code."]}, "run_times": {"this_property": ["r²SCAN single point (9 atoms, 375 k-points, spin-polarised): 30 s on 4 vCPUs (Intel Xeon).", "NumPy and SciPy, dipolar sum over the spin density: 7 s on 4 vCPUs (Intel Xeon).", "r²SCAN single point with force-theorem magnetic anisotropy, continued from the converged state (9 atoms, 375 k-points, 3,000-point k-mesh for the non-self-consistent bands, spin-polarised): 5.1 min on 4 vCPUs (Intel Xeon).", "Together these used 23 vCPU-minutes."]}}